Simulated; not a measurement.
{"material": "amorphous Hf₀.₈Sc₀.₂O₁.₉ on GaN", "family": "amorphous insulators on GaN and silicon carbide", "design": {"channel": "GaN", "host": "Hf", "guest": "Sc", "share": 0.2, "nitrogen": 0}, "what": "one periodic stack of amorphous Hf₀.₈Sc₀.₂O₁.₉ and GaN(0001), with two interfaces", "formula": "Ga120Hf32Sc8H18N120O85", "method": "Quenched from the melt with the learned potential PET-MAD, and partly relaxed in r²SCAN with the channel's inner planes held. The barriers use this stack's line-up, HSE06 edges for the channel, and dielectric-dependent PBE0 edges for the vibrating glass. The channel is two mirrored halves, whose backs are capped with hydrogen and face each other across a gap.", "check_against_measurements": {"summary": "Barriers for holes were compared with 18 photoemission values from three groups, mostly of simple oxides on GaN. A change of insulator within one group's values was 0.63 eV off, against 1.03 eV for predicting no change, but among the metal oxides alone it was hardly better than predicting no change. Barriers for electrons failed the same check (1.6 eV off, no better than no change), and oxynitrides, the interface's own dipole and the other properties are unchecked.", "properties": {"barrier for holes": {"bar": "missed, with an error in a change of 0.63 eV, where 0.5 was allowed and predicting no change gives 1.03", "least_change_taken_as_resolved": "0.65 eV"}}, "failed": {"barrier for electrons": "an error in a change of 1.63 eV, against a bar of 0.50 and 1.60 for predicting no change"}}, "known_limit": "Against 12 measured cases on GaN and SiC, ten of this method's conduction edges were within about 0.8 eV, as often high as low. MgO's was about 3 eV too low, and that of an oxide of Al and Ti 1.5 eV too high. So a change in the barrier for electrons between insulators was no better than predicting none.", "caveats": ["By our own rule, a cell is partly crystallised if its cations' strongest Bragg peak is over half a perfect crystal's. Glassy ones have 0.15 to 0.4 of it, and some lie between.", "The hybrid's gaps of these glasses can miss those of real films by about 2 eV either way. Silica's is 9.9 eV against a measured 8.9 (Afanas'ev and Stesmans, 2000), and MgO's barriers on GaN are 2.3 eV for holes and 0.1 for electrons, against a measured 1.2 and 2.8 (Supardan and colleagues, 2019)."], "against_photoemission": "This very pair wasn't compared. In the check's HfO₂ on GaN, the barrier for holes is 0.31 eV above the median of 2 series of measurements (whose values span 1.3 eV). This design may miss by another amount.", "quench_ps": 13.8, "partly_crystallised": false, "strongest_bragg_peak_of_the_cations": 0.26, "barriers_ev": {"electrons": 1.839, "holes": 1.239}, "r2scan_gap_at_one_k_point_ev": 2.338, "largest_force_left_ev_angstrom": 0.113, "structure_from_learned_potential": {"lattice_angstrom": [[9.567, 5.524, 0.0], [-9.567, 5.524, 0.0], [0.0, 0.0, 46.772]], "sites_fractional": [["Ga", 0.9982, 0.494, 0.602], ["Ga", 0.1569, 0.826, 0.5968], ["Ga", 0.9958, 0.9894, 0.6031], ["Ga", 0.1594, 0.3228, 0.6008], ["Ga", 0.3269, 0.6574, 0.5988], ["Ga", 0.3246, 0.1574, 0.6022], ["Ga", 0.4976, 0.4976, 0.6013], ["Ga", 0.6613, 0.8315, 0.5991], ["Ga", 0.4937, 0.9946, 0.5971], ["Ga", 0.6633, 0.3304, 0.5932], ["Ga", 0.8269, 0.6639, 0.601], ["Ga", 0.8323, 0.1639, 0.6005], ["N", 0.16, 0.6591, 0.5854], ["N", 0.3273, 0.9955, 0.5856], ["N", 0.1597, 0.1575, 0.5868], ["N", 0.3278, 0.49, 0.587], ["N", 0.4942, 0.8276, 0.5851], ["N", 0.4936, 0.3271, 0.5873], ["N", 0.6626, 0.6644, 0.586], ["N", 0.8327, 0.9971, 0.5875], ["N", 0.6641, 0.1629, 0.5859], ["N", 0.8312, 0.4985, 0.5871], ["N", 0.9911, 0.8267, 0.5855], ["N", 0.9965, 0.3281, 0.5861], ["Ga", 0.1658, 0.6652, 0.5442], ["Ga", 0.3322, 0.0002, 0.5441], ["Ga", 0.165, 0.165, 0.5452], ["Ga", 0.3323, 0.498, 0.5449], ["Ga", 0.4994, 0.8319, 0.5438], ["Ga", 0.497, 0.3325, 0.5443], ["Ga", 0.6665, 0.6665, 0.5446], ["Ga", 0.8345, 0.9997, 0.5452], ["Ga", 0.6672, 0.1652, 0.5434], ["Ga", 0.8357, 0.5023, 0.5443], ["Ga", 0.9983, 0.8334, 0.5443], ["Ga", 0.0001, 0.3329, 0.5448], ["N", 0.0, 0.5, 0.5307], ["N", 0.1667, 0.8333, 0.5307], ["N", 0.0, 0.0, 0.5307], ["N", 0.1667, 0.3333, 0.5307], ["N", 0.3333, 0.6667, 0.5307], ["N", 0.3333, 0.1667, 0.5307], ["N", 0.5, 0.5, 0.5307], ["N", 0.6667, 0.8333, 0.5307], ["N", 0.5, 0.0, 0.5307], ["N", 0.6667, 0.3333, 0.5307], ["N", 0.8333, 0.6667, 0.5307], ["N", 0.8333, 0.1667, 0.5307], ["Ga", 0.0, 0.5, 0.4888], ["Ga", 0.1667, 0.8333, 0.4888], ["Ga", 0.0, 0.0, 0.4888], ["Ga", 0.1667, 0.3333, 0.4888], ["Ga", 0.3333, 0.6667, 0.4888], ["Ga", 0.3333, 0.1667, 0.4888], ["Ga", 0.5, 0.5, 0.4888], ["Ga", 0.6667, 0.8333, 0.4888], ["Ga", 0.5, 0.0, 0.4888], ["Ga", 0.6667, 0.3333, 0.4888], ["Ga", 0.8333, 0.6667, 0.4888], ["Ga", 0.8333, 0.1667, 0.4888], ["N", 0.1667, 0.6667, 0.4751], ["N", 0.3333, 1.0, 0.4751], ["N", 0.1667, 0.1667, 0.4751], ["N", 0.3333, 0.5, 0.4751], ["N", 0.5, 0.8333, 0.4751], ["N", 0.5, 0.3333, 0.4751], ["N", 0.6667, 0.6667, 0.4751], ["N", 0.8333, 1.0, 0.4751], ["N", 0.6667, 0.1667, 0.4751], ["N", 0.8333, 0.5, 0.4751], ["N", 0.0, 0.8333, 0.4751], ["N", 1.0, 0.3333, 0.4751], ["Ga", 0.1667, 0.6667, 0.4333], ["Ga", 0.3333, 1.0, 0.4333], ["Ga", 0.1667, 0.1667, 0.4333], ["Ga", 0.3333, 0.5, 0.4333], ["Ga", 0.5, 0.8333, 0.4333], ["Ga", 0.5, 0.3333, 0.4333], ["Ga", 0.6667, 0.6667, 0.4333], ["Ga", 0.8333, 1.0, 0.4333], ["Ga", 0.6667, 0.1667, 0.4333], ["Ga", 0.8333, 0.5, 0.4333], ["Ga", 0.0, 0.8333, 0.4333], ["Ga", 1.0, 0.3333, 0.4333], ["N", 0.0, 0.5, 0.4196], ["N", 0.1667, 0.8333, 0.4196], ["N", 0.0, 0.0, 0.4196], ["N", 0.1667, 0.3333, 0.4196], ["N", 0.3333, 0.6667, 0.4196], ["N", 0.3333, 0.1667, 0.4196], ["N", 0.5, 0.5, 0.4196], ["N", 0.6667, 0.8333, 0.4196], ["N", 0.5, 0.0, 0.4196], ["N", 0.6667, 0.3333, 0.4196], ["N", 0.8333, 0.6667, 0.4196], ["N", 0.8333, 0.1667, 0.4196], ["Ga", 0.0, 0.5, 0.3778], ["Ga", 0.1667, 0.8333, 0.3778], ["Ga", 0.0, 0.0, 0.3778], ["Ga", 0.1667, 0.3333, 0.3778], ["Ga", 0.3333, 0.6667, 0.3778], ["Ga", 0.3333, 0.1667, 0.3778], ["Ga", 0.5, 0.5, 0.3778], ["Ga", 0.6667, 0.8333, 0.3778], ["Ga", 0.5, 0.0, 0.3778], ["Ga", 0.6667, 0.3333, 0.3778], ["Ga", 0.8333, 0.6667, 0.3778], ["Ga", 0.8333, 0.1667, 0.3778], ["N", 0.1667, 0.6667, 0.3641], ["N", 0.3333, 1.0, 0.3641], ["N", 0.1667, 0.1667, 0.3641], ["N", 0.3333, 0.5, 0.3641], ["N", 0.5, 0.8333, 0.3641], ["N", 0.5, 0.3333, 0.3641], ["N", 0.6667, 0.6667, 0.3641], ["N", 0.8333, 1.0, 0.3641], ["N", 0.6667, 0.1667, 0.3641], ["N", 0.8333, 0.5, 0.3641], ["N", 0.0, 0.8333, 0.3641], ["N", 1.0, 0.3333, 0.3641], ["H", 0.3333, 1.0, 0.3423], ["H", 0.1667, 0.1667, 0.3423], ["H", 0.3333, 0.5, 0.3423], ["H", 0.5, 0.8333, 0.3423], ["H", 0.6667, 0.6667, 0.3423], ["H", 0.6667, 0.1667, 0.3423], ["H", 0.8333, 0.5, 0.3423], ["H", 0.0, 0.8333, 0.3423], ["H", 1.0, 0.3333, 0.3423], ["Ga", 0.0051, 0.4983, 0.0007], ["Ga", 0.1664, 0.8293, 0.9997], ["Ga", 0.9998, 0.9979, 0.0004], ["Ga", 0.1681, 0.3304, 0.001], ["Ga", 0.3381, 0.6673, 0.0006], ["Ga", 0.335, 0.1635, 0.001], ["Ga", 0.5075, 0.4978, 0.0001], ["Ga", 0.6685, 0.8284, 0.9994], ["Ga", 0.5004, 0.9985, 0.9986], ["Ga", 0.6702, 0.3318, 0.0007], ["Ga", 0.8344, 0.6631, 0.9999], ["Ga", 0.8376, 0.1705, 0.0014], ["N", 0.1709, 0.6656, 0.0142], ["N", 0.3321, 0.9961, 0.0137], ["N", 0.1678, 0.1642, 0.0141], ["N", 0.3382, 0.4985, 0.013], ["N", 0.5049, 0.8333, 0.0134], ["N", 0.5013, 0.3308, 0.0143], ["N", 0.6698, 0.6643, 0.0139], ["N", 0.8327, 0.9983, 0.0136], ["N", 0.6668, 0.1635, 0.0137], ["N", 0.8375, 0.499, 0.0139], ["N", 0.0002, 0.8309, 0.0133], ["N", 0.0053, 0.3342, 0.0149], ["Ga", 0.1673, 0.6667, 0.0556], ["Ga", 0.3333, 0.9992, 0.0553], ["Ga", 0.1669, 0.1663, 0.0557], ["Ga", 0.3343, 0.5, 0.0552], ["Ga", 0.5011, 0.8339, 0.0551], ["Ga", 0.5001, 0.3332, 0.0557], ["Ga", 0.6672, 0.6666, 0.0555], ["Ga", 0.833, 0.9995, 0.0553], ["Ga", 0.6661, 0.1658, 0.0553], ["Ga", 0.8339, 0.5, 0.0555], ["Ga", 0.0002, 0.833, 0.0552], ["Ga", 0.0008, 0.3337, 0.0561], ["N", 0.0, 0.5, 0.0692], ["N", 0.1667, 0.8333, 0.0692], ["N", 0.0, 0.0, 0.0692], ["N", 0.1667, 0.3333, 0.0692], ["N", 0.3333, 0.6667, 0.0692], ["N", 0.3333, 0.1667, 0.0692], ["N", 0.5, 0.5, 0.0692], ["N", 0.6667, 0.8333, 0.0692], ["N", 0.5, 0.0, 0.0692], ["N", 0.6667, 0.3333, 0.0692], ["N", 0.8333, 0.6667, 0.0692], ["N", 0.8333, 0.1667, 0.0692], ["Ga", 0.0, 0.5, 0.1111], ["Ga", 0.1667, 0.8333, 0.1111], ["Ga", 0.0, 0.0, 0.1111], ["Ga", 0.1667, 0.3333, 0.1111], ["Ga", 0.3333, 0.6667, 0.1111], ["Ga", 0.3333, 0.1667, 0.1111], ["Ga", 0.5, 0.5, 0.1111], ["Ga", 0.6667, 0.8333, 0.1111], ["Ga", 0.5, 0.0, 0.1111], ["Ga", 0.6667, 0.3333, 0.1111], ["Ga", 0.8333, 0.6667, 0.1111], ["Ga", 0.8333, 0.1667, 0.1111], ["N", 0.1667, 0.6667, 0.1247], ["N", 0.3333, 1.0, 0.1247], ["N", 0.1667, 0.1667, 0.1247], ["N", 0.3333, 0.5, 0.1247], ["N", 0.5, 0.8333, 0.1247], ["N", 0.5, 0.3333, 0.1247], ["N", 0.6667, 0.6667, 0.1247], ["N", 0.8333, 1.0, 0.1247], ["N", 0.6667, 0.1667, 0.1247], ["N", 0.8333, 0.5, 0.1247], ["N", 0.0, 0.8333, 0.1247], ["N", 1.0, 0.3333, 0.1247], ["Ga", 0.1667, 0.6667, 0.1666], ["Ga", 0.3333, 1.0, 0.1666], ["Ga", 0.1667, 0.1667, 0.1666], ["Ga", 0.3333, 0.5, 0.1666], ["Ga", 0.5, 0.8333, 0.1666], ["Ga", 0.5, 0.3333, 0.1666], ["Ga", 0.6667, 0.6667, 0.1666], ["Ga", 0.8333, 1.0, 0.1666], ["Ga", 0.6667, 0.1667, 0.1666], ["Ga", 0.8333, 0.5, 0.1666], ["Ga", 0.0, 0.8333, 0.1666], ["Ga", 1.0, 0.3333, 0.1666], ["N", 0.0, 0.5, 0.1803], ["N", 0.1667, 0.8333, 0.1803], ["N", 0.0, 0.0, 0.1803], ["N", 0.1667, 0.3333, 0.1803], ["N", 0.3333, 0.6667, 0.1803], ["N", 0.3333, 0.1667, 0.1803], ["N", 0.5, 0.5, 0.1803], ["N", 0.6667, 0.8333, 0.1803], ["N", 0.5, 0.0, 0.1803], ["N", 0.6667, 0.3333, 0.1803], ["N", 0.8333, 0.6667, 0.1803], ["N", 0.8333, 0.1667, 0.1803], ["Ga", 0.0, 0.5, 0.2221], ["Ga", 0.1667, 0.8333, 0.2221], ["Ga", 0.0, 0.0, 0.2221], ["Ga", 0.1667, 0.3333, 0.2221], ["Ga", 0.3333, 0.6667, 0.2221], ["Ga", 0.3333, 0.1667, 0.2221], ["Ga", 0.5, 0.5, 0.2221], ["Ga", 0.6667, 0.8333, 0.2221], ["Ga", 0.5, 0.0, 0.2221], ["Ga", 0.6667, 0.3333, 0.2221], ["Ga", 0.8333, 0.6667, 0.2221], ["Ga", 0.8333, 0.1667, 0.2221], ["N", 0.1667, 0.6667, 0.2358], ["N", 0.3333, 1.0, 0.2358], ["N", 0.1667, 0.1667, 0.2358], ["N", 0.3333, 0.5, 0.2358], ["N", 0.5, 0.8333, 0.2358], ["N", 0.5, 0.3333, 0.2358], ["N", 0.6667, 0.6667, 0.2358], ["N", 0.8333, 1.0, 0.2358], ["N", 0.6667, 0.1667, 0.2358], ["N", 0.8333, 0.5, 0.2358], ["N", 0.0, 0.8333, 0.2358], ["N", 1.0, 0.3333, 0.2358], ["H", 0.3333, 1.0, 0.2576], ["H", 0.1667, 0.1667, 0.2576], ["H", 0.3333, 0.5, 0.2576], ["H", 0.5, 0.8333, 0.2576], ["H", 0.6667, 0.6667, 0.2576], ["H", 0.6667, 0.1667, 0.2576], ["H", 0.8333, 0.5, 0.2576], ["H", 0.0, 0.8333, 0.2576], ["H", 1.0, 0.3333, 0.2576], ["O", 0.0396, 0.1425, 0.8051], ["Sc", 0.9882, 0.3194, 0.6627], ["O", 0.3634, 0.1116, 0.7335], ["O", 0.4943, 0.6118, 0.9082], ["O", 0.6352, 0.4683, 0.9092], ["Hf", 0.9698, 0.9164, 0.8893], ["O", 0.6405, 0.6287, 0.8568], ["Hf", 0.1659, 0.1547, 0.9359], ["O", 0.1801, 0.7746, 0.6878], ["O", 0.7882, 0.861, 0.9097], ["Hf", 0.6483, 0.6876, 0.6616], ["O", 0.1563, 0.5838, 0.8602], ["O", 0.8666, 0.1912, 0.9627], ["O", 0.1441, 0.7804, 0.7449], ["Hf", 0.3616, 0.6067, 0.7707], ["Hf", 0.8949, 0.9655, 0.7136], ["Hf", 0.7177, 0.5487, 0.8261], ["O", 0.4295, 0.8431, 0.9014], ["O", 0.2715, 0.713, 0.7865], ["Hf", 0.8705, 0.1051, 0.8349], ["O", 0.8334, 0.6548, 0.9597], ["O", 0.1732, 0.7853, 0.828], ["O", 0.6353, 0.4086, 0.7213], ["Sc", 0.0046, 0.3494, 0.9325], ["O", 0.5485, 0.6836, 0.7499], ["O", 0.1234, 0.2819, 0.6401], ["Hf", 0.6358, 0.0277, 0.7722], ["Sc", 0.7988, 0.5942, 0.7234], ["Hf", 0.703, 0.6714, 0.9298], ["O", 0.686, 0.9646, 0.8553], ["Hf", 0.9948, 0.7835, 0.6677], ["O", 0.8129, 0.7567, 0.6918], ["O", 0.0635, 0.0839, 0.7444], ["O", 0.2437, 0.439, 0.7968], ["Hf", 0.1721, 0.9758, 0.7414], ["O", 0.5571, 0.198, 0.9046], ["O", 0.2886, 0.4162, 0.7463], ["O", 0.4954, 0.6294, 0.6926], ["O", 0.7524, 0.9529, 0.7498], ["O", 0.5285, 0.523, 0.6394], ["O", 0.5241, 0.5057, 0.9595], ["O", 0.6097, 0.6204, 0.8019], ["O", 0.8231, 0.6769, 0.6407], ["O", 0.4855, 0.9858, 0.6367], ["O", 0.6541, 0.8428, 0.6389], ["O", 0.9923, 0.2897, 0.8503], ["Sc", 0.3299, 0.6418, 0.8839], ["Hf", 0.1549, 0.4433, 0.8346], ["Hf", 0.5087, 0.2911, 0.9361], ["O", 0.3496, 0.6668, 0.9606], ["O", 0.2813, 0.2945, 0.6918], ["O", 0.8935, 0.7053, 0.9064], ["Sc", 0.0082, 0.931, 0.8185], ["O", 0.9801, 0.3028, 0.7602], ["Hf", 0.8641, 0.3734, 0.7787], ["O", 0.4888, 0.0478, 0.7964], ["O", 0.299, 0.1474, 0.6404], ["O", 0.1415, 0.8107, 0.6362], ["O", 0.4547, 0.0246, 0.8497], ["O", 0.9857, 0.4607, 0.6398], ["O", 0.974, 0.1325, 0.6885], ["O", 0.8116, 0.1585, 0.6401], ["Hf", 0.3484, 0.5026, 0.9399], ["Hf", 0.3053, 0.4686, 0.7051], ["O", 0.8515, 0.5324, 0.857], ["O", 0.3482, 0.3263, 0.9162], ["Hf", 0.0491, 0.6811, 0.8669], ["O", 0.6967, 0.2216, 0.7535], ["O", 0.643, 0.1618, 0.6887], ["O", 0.3149, 0.6596, 0.6377], ["O", 0.3329, 0.1714, 0.9611], ["Hf", 0.1534, 0.1436, 0.6653], ["O", 0.1207, 0.4619, 0.696], ["Sc", 0.33, 0.8243, 0.9393], ["O", 0.3184, 0.4677, 0.8595], ["Sc", 0.4778, 0.4591, 0.8777], ["O", 0.0097, 0.8315, 0.8557], ["O", 0.7066, 0.9193, 0.6943], ["O", 0.1481, 0.7927, 0.9606], ["Sc", 0.6124, 0.7732, 0.835], ["O", 0.9331, 0.6032, 0.6949], ["O", 0.8942, 0.7007, 0.8048], ["Hf", 0.1175, 0.2552, 0.7696], ["O", 0.9341, 0.5429, 0.7519], ["O", 0.0019, 0.1612, 0.917], ["O", 0.8582, 0.778, 0.7462], ["O", 0.1789, 0.3353, 0.9606], ["O", 0.8082, 0.9002, 0.8108], ["Hf", 0.7275, 0.7808, 0.7744], ["O", 0.0769, 0.9539, 0.6983], ["Hf", 0.5301, 0.8116, 0.7187], ["Hf", 0.3785, 0.861, 0.8197], ["O", 0.0172, 0.5052, 0.8053], ["O", 0.4667, 0.9781, 0.9606], ["O", 0.9751, 0.0305, 0.8561], ["O", 0.5729, 0.3565, 0.8508], ["O", 0.2004, 0.4935, 0.9143], ["O", 0.13, 0.9296, 0.7847], ["O", 0.4231, 0.7438, 0.8452], ["O", 0.1476, 0.0114, 0.909], ["Hf", 0.9902, 0.6395, 0.9364], ["O", 0.3109, 0.6536, 0.7308], ["O", 0.1432, 0.7229, 0.9059], ["O", 0.0017, 0.0166, 0.9613], ["O", 0.5099, 0.9588, 0.7391], ["O", 0.0109, 0.4962, 0.9612], ["O", 0.7191, 0.2205, 0.8606], ["Hf", 0.1028, 0.6222, 0.7164], ["O", 0.7222, 0.0772, 0.9137], ["O", 0.7027, 0.3843, 0.8019], ["O", 0.4598, 0.8641, 0.6843], ["O", 0.9024, 0.443, 0.9109], ["O", 0.0044, 0.9611, 0.6428], ["O", 0.5451, 0.8334, 0.7948], ["Hf", 0.0758, 0.7087, 0.7873], ["Hf", 0.5984, 0.2029, 0.8271], ["Hf", 0.5801, 0.0246, 0.8848], ["O", 0.6553, 0.3296, 0.9623], ["Hf", 0.5665, 0.2076, 0.7226], ["O", 0.6933, 0.8221, 0.9599], ["Hf", 0.3129, 0.8144, 0.655], ["Hf", 0.734, 0.3764, 0.8862], ["O", 0.7647, 0.1735, 0.8052], ["Hf", 0.8202, 0.0181, 0.9395], ["Hf", 0.6481, 0.0197, 0.6641]]}, "structure_after_r2scan": {"lattice_angstrom": [[9.567, 5.524, 0.0], [-9.567, 5.524, 0.0], [0.0, 0.0, 46.772]], "sites_fractional": [["Ga", 0.9984, 0.4966, 0.6016], ["Ga", 0.1573, 0.8286, 0.5966], ["Ga", 0.9969, 0.9929, 0.6028], ["Ga", 0.1598, 0.3256, 0.6007], ["Ga", 0.3277, 0.6604, 0.5992], ["Ga", 0.3255, 0.1605, 0.6022], ["Ga", 0.4987, 0.5004, 0.6015], ["Ga", 0.6621, 0.8343, 0.5993], ["Ga", 0.4948, 0.9975, 0.5969], ["Ga", 0.6642, 0.3325, 0.5937], ["Ga", 0.8277, 0.6669, 0.6011], ["Ga", 0.8332, 0.1665, 0.6004], ["N", 0.1612, 0.6618, 0.5854], ["N", 0.328, 0.9983, 0.5855], ["N", 0.1608, 0.1605, 0.5867], ["N", 0.3287, 0.4931, 0.5872], ["N", 0.4951, 0.8299, 0.5851], ["N", 0.4947, 0.3299, 0.5874], ["N", 0.6634, 0.6672, 0.5861], ["N", 0.8332, 0.9995, 0.5873], ["N", 0.665, 0.1654, 0.5857], ["N", 0.8313, 0.501, 0.5871], ["N", 0.9917, 0.8294, 0.5854], ["N", 0.9971, 0.3308, 0.5859], ["Ga", 0.166, 0.6655, 0.5442], ["Ga", 0.3322, 0.0005, 0.5441], ["Ga", 0.1651, 0.1654, 0.5452], ["Ga", 0.3324, 0.4986, 0.5451], ["Ga", 0.4995, 0.8321, 0.5439], ["Ga", 0.4971, 0.3328, 0.5445], ["Ga", 0.6666, 0.667, 0.5447], ["Ga", 0.8345, 1.0, 0.5452], ["Ga", 0.6674, 0.1657, 0.5435], ["Ga", 0.8355, 0.5025, 0.5444], ["Ga", 0.9982, 0.8336, 0.5443], ["Ga", 0.0002, 0.3333, 0.5447], ["N", 0.0, 0.5, 0.5307], ["N", 0.1667, 0.8333, 0.5307], ["N", 0.0, 0.0, 0.5307], ["N", 0.1667, 0.3333, 0.5307], ["N", 0.3333, 0.6667, 0.5307], ["N", 0.3333, 0.1667, 0.5307], ["N", 0.5, 0.5, 0.5307], ["N", 0.6667, 0.8333, 0.5307], ["N", 0.5, 0.0, 0.5307], ["N", 0.6667, 0.3333, 0.5307], ["N", 0.8333, 0.6667, 0.5307], ["N", 0.8333, 0.1667, 0.5307], ["Ga", 0.0, 0.5, 0.4888], ["Ga", 0.1667, 0.8333, 0.4888], ["Ga", 0.0, 0.0, 0.4888], ["Ga", 0.1667, 0.3333, 0.4888], ["Ga", 0.3333, 0.6667, 0.4888], ["Ga", 0.3333, 0.1667, 0.4888], ["Ga", 0.5, 0.5, 0.4888], ["Ga", 0.6667, 0.8333, 0.4888], ["Ga", 0.5, 0.0, 0.4888], ["Ga", 0.6667, 0.3333, 0.4888], ["Ga", 0.8333, 0.6667, 0.4888], ["Ga", 0.8333, 0.1667, 0.4888], ["N", 0.1667, 0.6667, 0.4751], ["N", 0.3333, 1.0, 0.4751], ["N", 0.1667, 0.1667, 0.4751], ["N", 0.3333, 0.5, 0.4751], ["N", 0.5, 0.8333, 0.4751], ["N", 0.5, 0.3333, 0.4751], ["N", 0.6667, 0.6667, 0.4751], ["N", 0.8333, 1.0, 0.4751], ["N", 0.6667, 0.1667, 0.4751], ["N", 0.8333, 0.5, 0.4751], ["N", 0.0, 0.8333, 0.4751], ["N", 1.0, 0.3333, 0.4751], ["Ga", 0.1667, 0.6667, 0.4333], ["Ga", 0.3333, 1.0, 0.4333], ["Ga", 0.1667, 0.1667, 0.4333], ["Ga", 0.3333, 0.5, 0.4333], ["Ga", 0.5, 0.8333, 0.4333], ["Ga", 0.5, 0.3333, 0.4333], ["Ga", 0.6667, 0.6667, 0.4333], ["Ga", 0.8333, 1.0, 0.4333], ["Ga", 0.6667, 0.1667, 0.4333], ["Ga", 0.8333, 0.5, 0.4333], ["Ga", 0.0, 0.8333, 0.4333], ["Ga", 1.0, 0.3333, 0.4333], ["N", 0.0, 0.5, 0.4196], ["N", 0.1667, 0.8333, 0.4196], ["N", 0.0, 0.0, 0.4196], ["N", 0.1667, 0.3333, 0.4196], ["N", 0.3333, 0.6667, 0.4196], ["N", 0.3333, 0.1667, 0.4196], ["N", 0.5, 0.5, 0.4196], ["N", 0.6667, 0.8333, 0.4196], ["N", 0.5, 0.0, 0.4196], ["N", 0.6667, 0.3333, 0.4196], ["N", 0.8333, 0.6667, 0.4196], ["N", 0.8333, 0.1667, 0.4196], ["Ga", 0.0, 0.5, 0.3778], ["Ga", 0.1667, 0.8333, 0.3778], ["Ga", 0.0, 0.0, 0.3778], ["Ga", 0.1667, 0.3333, 0.3778], ["Ga", 0.3333, 0.6667, 0.3778], ["Ga", 0.3333, 0.1667, 0.3778], ["Ga", 0.5, 0.5, 0.3778], ["Ga", 0.6667, 0.8333, 0.3778], ["Ga", 0.5, 0.0, 0.3778], ["Ga", 0.6667, 0.3333, 0.3778], ["Ga", 0.8333, 0.6667, 0.3778], ["Ga", 0.8333, 0.1667, 0.3778], ["N", 0.1667, 0.6667, 0.3641], ["N", 0.3333, 1.0, 0.3641], ["N", 0.1667, 0.1667, 0.3641], ["N", 0.3333, 0.5, 0.3641], ["N", 0.5, 0.8333, 0.3641], ["N", 0.5, 0.3333, 0.3641], ["N", 0.6667, 0.6667, 0.3641], ["N", 0.8333, 1.0, 0.3641], ["N", 0.6667, 0.1667, 0.3641], ["N", 0.8333, 0.5, 0.3641], ["N", 0.0, 0.8333, 0.3641], ["N", 1.0, 0.3333, 0.3641], ["H", 0.3333, 1.0, 0.3423], ["H", 0.1667, 0.1667, 0.3423], ["H", 0.3333, 0.5, 0.3423], ["H", 0.5, 0.8333, 0.3423], ["H", 0.6667, 0.6667, 0.3423], ["H", 0.6667, 0.1667, 0.3423], ["H", 0.8333, 0.5, 0.3423], ["H", 0.0, 0.8333, 0.3423], ["H", 1.0, 0.3333, 0.3423], ["Ga", 0.0066, 0.5032, 0.0005], ["Ga", 0.1683, 0.8337, 0.9999], ["Ga", 0.0023, 0.0029, 0.0], ["Ga", 0.17, 0.3357, 0.0008], ["Ga", 0.34, 0.6721, 0.0006], ["Ga", 0.3374, 0.1684, 0.0008], ["Ga", 0.5091, 0.5023, 0.9999], ["Ga", 0.671, 0.8338, 0.9992], ["Ga", 0.5023, 0.003, 0.9988], ["Ga", 0.6719, 0.3359, 0.0005], ["Ga", 0.836, 0.6674, 0.9996], ["Ga", 0.8402, 0.1753, 0.0014], ["N", 0.1727, 0.6698, 0.0141], ["N", 0.3339, 0.0008, 0.0137], ["N", 0.1701, 0.1692, 0.0138], ["N", 0.3403, 0.5032, 0.0129], ["N", 0.507, 0.8376, 0.0134], ["N", 0.5035, 0.3353, 0.0142], ["N", 0.6716, 0.6689, 0.0137], ["N", 0.8354, 0.003, 0.0135], ["N", 0.6693, 0.168, 0.0136], ["N", 0.8392, 0.5034, 0.0137], ["N", 0.0018, 0.8353, 0.0131], ["N", 0.0076, 0.3393, 0.0148], ["Ga", 0.1675, 0.6671, 0.0555], ["Ga", 0.3334, 0.9999, 0.0553], ["Ga", 0.1671, 0.1669, 0.0555], ["Ga", 0.3345, 0.5006, 0.0551], ["Ga", 0.5014, 0.8345, 0.0551], ["Ga", 0.5003, 0.3337, 0.0556], ["Ga", 0.6674, 0.6672, 0.0553], ["Ga", 0.8332, 0.0, 0.0552], ["Ga", 0.6664, 0.1664, 0.0553], ["Ga", 0.8341, 0.5006, 0.0553], ["Ga", 0.0002, 0.8335, 0.0551], ["Ga", 0.0011, 0.3344, 0.056], ["N", 0.0, 0.5, 0.0692], ["N", 0.1667, 0.8333, 0.0692], ["N", 0.0, 0.0, 0.0692], ["N", 0.1667, 0.3333, 0.0692], ["N", 0.3333, 0.6667, 0.0692], ["N", 0.3333, 0.1667, 0.0692], ["N", 0.5, 0.5, 0.0692], ["N", 0.6667, 0.8333, 0.0692], ["N", 0.5, 0.0, 0.0692], ["N", 0.6667, 0.3333, 0.0692], ["N", 0.8333, 0.6667, 0.0692], ["N", 0.8333, 0.1667, 0.0692], ["Ga", 0.0, 0.5, 0.1111], ["Ga", 0.1667, 0.8333, 0.1111], ["Ga", 0.0, 0.0, 0.1111], ["Ga", 0.1667, 0.3333, 0.1111], ["Ga", 0.3333, 0.6667, 0.1111], ["Ga", 0.3333, 0.1667, 0.1111], ["Ga", 0.5, 0.5, 0.1111], ["Ga", 0.6667, 0.8333, 0.1111], ["Ga", 0.5, 0.0, 0.1111], ["Ga", 0.6667, 0.3333, 0.1111], ["Ga", 0.8333, 0.6667, 0.1111], ["Ga", 0.8333, 0.1667, 0.1111], ["N", 0.1667, 0.6667, 0.1247], ["N", 0.3333, 1.0, 0.1247], ["N", 0.1667, 0.1667, 0.1247], ["N", 0.3333, 0.5, 0.1247], ["N", 0.5, 0.8333, 0.1247], ["N", 0.5, 0.3333, 0.1247], ["N", 0.6667, 0.6667, 0.1247], ["N", 0.8333, 1.0, 0.1247], ["N", 0.6667, 0.1667, 0.1247], ["N", 0.8333, 0.5, 0.1247], ["N", 0.0, 0.8333, 0.1247], ["N", 1.0, 0.3333, 0.1247], ["Ga", 0.1667, 0.6667, 0.1666], ["Ga", 0.3333, 1.0, 0.1666], ["Ga", 0.1667, 0.1667, 0.1666], ["Ga", 0.3333, 0.5, 0.1666], ["Ga", 0.5, 0.8333, 0.1666], ["Ga", 0.5, 0.3333, 0.1666], ["Ga", 0.6667, 0.6667, 0.1666], ["Ga", 0.8333, 1.0, 0.1666], ["Ga", 0.6667, 0.1667, 0.1666], ["Ga", 0.8333, 0.5, 0.1666], ["Ga", 0.0, 0.8333, 0.1666], ["Ga", 1.0, 0.3333, 0.1666], ["N", 0.0, 0.5, 0.1803], ["N", 0.1667, 0.8333, 0.1803], ["N", 0.0, 0.0, 0.1803], ["N", 0.1667, 0.3333, 0.1803], ["N", 0.3333, 0.6667, 0.1803], ["N", 0.3333, 0.1667, 0.1803], ["N", 0.5, 0.5, 0.1803], ["N", 0.6667, 0.8333, 0.1803], ["N", 0.5, 0.0, 0.1803], ["N", 0.6667, 0.3333, 0.1803], ["N", 0.8333, 0.6667, 0.1803], ["N", 0.8333, 0.1667, 0.1803], ["Ga", 0.0, 0.5, 0.2221], ["Ga", 0.1667, 0.8333, 0.2221], ["Ga", 0.0, 0.0, 0.2221], ["Ga", 0.1667, 0.3333, 0.2221], ["Ga", 0.3333, 0.6667, 0.2221], ["Ga", 0.3333, 0.1667, 0.2221], ["Ga", 0.5, 0.5, 0.2221], ["Ga", 0.6667, 0.8333, 0.2221], ["Ga", 0.5, 0.0, 0.2221], ["Ga", 0.6667, 0.3333, 0.2221], ["Ga", 0.8333, 0.6667, 0.2221], ["Ga", 0.8333, 0.1667, 0.2221], ["N", 0.1667, 0.6667, 0.2358], ["N", 0.3333, 1.0, 0.2358], ["N", 0.1667, 0.1667, 0.2358], ["N", 0.3333, 0.5, 0.2358], ["N", 0.5, 0.8333, 0.2358], ["N", 0.5, 0.3333, 0.2358], ["N", 0.6667, 0.6667, 0.2358], ["N", 0.8333, 1.0, 0.2358], ["N", 0.6667, 0.1667, 0.2358], ["N", 0.8333, 0.5, 0.2358], ["N", 0.0, 0.8333, 0.2358], ["N", 1.0, 0.3333, 0.2358], ["H", 0.3333, 1.0, 0.2576], ["H", 0.1667, 0.1667, 0.2576], ["H", 0.3333, 0.5, 0.2576], ["H", 0.5, 0.8333, 0.2576], ["H", 0.6667, 0.6667, 0.2576], ["H", 0.6667, 0.1667, 0.2576], ["H", 0.8333, 0.5, 0.2576], ["H", 0.0, 0.8333, 0.2576], ["H", 1.0, 0.3333, 0.2576], ["O", 0.0433, 0.1556, 0.8045], ["Sc", 0.9886, 0.327, 0.6628], ["O", 0.3697, 0.128, 0.7328], ["O", 0.4991, 0.6256, 0.9081], ["O", 0.6417, 0.4841, 0.909], ["Hf", 0.9785, 0.9368, 0.8891], ["O", 0.6506, 0.646, 0.8572], ["Hf", 0.1725, 0.1668, 0.9357], ["O", 0.1826, 0.7854, 0.6874], ["O", 0.7934, 0.876, 0.9091], ["Hf", 0.6502, 0.6942, 0.6617], ["O", 0.1661, 0.6043, 0.8595], ["O", 0.8731, 0.2017, 0.9629], ["O", 0.1501, 0.7955, 0.7445], ["Hf", 0.3605, 0.6126, 0.7693], ["Hf", 0.8971, 0.9775, 0.7137], ["Hf", 0.7288, 0.5684, 0.8259], ["O", 0.4387, 0.8601, 0.9014], ["O", 0.2861, 0.7299, 0.7859], ["Hf", 0.8779, 0.1231, 0.8348], ["O", 0.8373, 0.6647, 0.9594], ["O", 0.1867, 0.8059, 0.8272], ["O", 0.6398, 0.4241, 0.7199], ["Sc", 0.0084, 0.362, 0.9323], ["O", 0.5509, 0.7039, 0.751], ["O", 0.1234, 0.289, 0.6398], ["Hf", 0.6449, 0.0506, 0.7716], ["Sc", 0.8031, 0.6093, 0.7236], ["Hf", 0.7102, 0.6871, 0.9291], ["O", 0.6957, 0.9839, 0.8558], ["Hf", 0.9982, 0.794, 0.6676], ["O", 0.8174, 0.7707, 0.6915], ["O", 0.0683, 0.097, 0.7436], ["O", 0.25, 0.4479, 0.7963], ["Hf", 0.179, 0.9912, 0.7409], ["O", 0.565, 0.2149, 0.9043], ["O", 0.2891, 0.4277, 0.7448], ["O", 0.4993, 0.641, 0.6928], ["O", 0.7637, 0.9755, 0.7501], ["O", 0.5305, 0.5298, 0.6394], ["O", 0.5257, 0.512, 0.9593], ["O", 0.621, 0.6406, 0.802], ["O", 0.8256, 0.6851, 0.6406], ["O", 0.4875, 0.9932, 0.6363], ["O", 0.655, 0.8478, 0.6391], ["O", 0.0023, 0.3099, 0.8492], ["Sc", 0.3371, 0.6586, 0.8839], ["Hf", 0.1644, 0.4638, 0.8339], ["Hf", 0.5153, 0.3074, 0.936], ["O", 0.3536, 0.6763, 0.9607], ["O", 0.2828, 0.3074, 0.6908], ["O", 0.9017, 0.7239, 0.9065], ["Sc", 0.0198, 0.952, 0.8186], ["O", 0.9847, 0.316, 0.7604], ["Hf", 0.8718, 0.392, 0.7786], ["O", 0.4971, 0.0692, 0.7958], ["O", 0.3015, 0.1549, 0.6404], ["O", 0.1434, 0.8188, 0.6359], ["O", 0.4664, 0.0423, 0.8494], ["O", 0.9845, 0.4669, 0.6394], ["O", 0.9753, 0.1429, 0.6879], ["O", 0.8123, 0.1642, 0.6397], ["Hf", 0.3522, 0.5132, 0.9394], ["Hf", 0.3058, 0.4809, 0.7037], ["O", 0.8615, 0.5521, 0.857], ["O", 0.3523, 0.3393, 0.9158], ["Hf", 0.0589, 0.7012, 0.8666], ["O", 0.7046, 0.2438, 0.7527], ["O", 0.6486, 0.1751, 0.688], ["O", 0.3163, 0.6666, 0.638], ["O", 0.3389, 0.1838, 0.961], ["Hf", 0.1554, 0.1525, 0.6651], ["O", 0.1206, 0.4732, 0.6951], ["Sc", 0.3358, 0.8355, 0.9394], ["O", 0.3268, 0.4863, 0.859], ["Sc", 0.4847, 0.4748, 0.8772], ["O", 0.0233, 0.854, 0.8558], ["O", 0.7078, 0.932, 0.6948], ["O", 0.1538, 0.8028, 0.9606], ["Sc", 0.6235, 0.7925, 0.8358], ["O", 0.9352, 0.6166, 0.6946], ["O", 0.9082, 0.7176, 0.8052], ["Hf", 0.1209, 0.2666, 0.7691], ["O", 0.9394, 0.5568, 0.7507], ["O", 0.0073, 0.1702, 0.9166], ["O", 0.8589, 0.7931, 0.7463], ["O", 0.1831, 0.3465, 0.9604], ["O", 0.8191, 0.9161, 0.8118], ["Hf", 0.7328, 0.8038, 0.7749], ["O", 0.0816, 0.9668, 0.6977], ["Hf", 0.5299, 0.8252, 0.7187], ["Hf", 0.3935, 0.8809, 0.8193], ["O", 0.0302, 0.5245, 0.8043], ["O", 0.4738, 0.9875, 0.9607], ["O", 0.9856, 0.052, 0.8561], ["O", 0.582, 0.375, 0.8506], ["O", 0.2046, 0.5066, 0.914], ["O", 0.1394, 0.9489, 0.7841], ["O", 0.4328, 0.7611, 0.845], ["O", 0.1571, 0.0264, 0.9086], ["Hf", 0.9957, 0.6531, 0.936], ["O", 0.3118, 0.6649, 0.7297], ["O", 0.1503, 0.7374, 0.9056], ["O", 0.0071, 0.0272, 0.961], ["O", 0.5186, 0.9781, 0.7385], ["O", 0.0153, 0.5075, 0.9611], ["O", 0.7289, 0.2399, 0.8601], ["Hf", 0.1039, 0.6338, 0.7161], ["O", 0.7332, 0.0983, 0.9136], ["O", 0.713, 0.4042, 0.8017], ["O", 0.4607, 0.8747, 0.684], ["O", 0.9084, 0.4587, 0.9108], ["O", 0.0067, 0.9704, 0.6423], ["O", 0.5679, 0.8672, 0.7961], ["Hf", 0.089, 0.7293, 0.7874], ["Hf", 0.6068, 0.2216, 0.8269], ["Hf", 0.5877, 0.0435, 0.8852], ["O", 0.6589, 0.3383, 0.9623], ["Hf", 0.573, 0.224, 0.7218], ["O", 0.6985, 0.8333, 0.9596], ["Hf", 0.3146, 0.8232, 0.6546], ["Hf", 0.7419, 0.3943, 0.8858], ["O", 0.7736, 0.1939, 0.8048], ["Hf", 0.8253, 0.0307, 0.939], ["Hf", 0.65, 0.0295, 0.6642]]}, "definitions": "The barrier for holes is the channel's valence edge less the insulator's, and that for electrons is the insulator's conduction edge less the channel's. By our own rule, the glass's valence edge passes over one filled level for every 20 anions, which in oxides usually puts it 0.2 to 0.7 eV under the highest, and with nitrogen can put it further. Its conduction edge passes over up to as many empty levels that are spread over fewer than ten atoms.", "run_times": ["r²SCAN and HSE06 on the channel's crystal (4 atoms): 11 s on 16 vCPUs (Intel Xeon).", "melt, quench and vibrations of the glass with PET-MAD, 6 runs (87 atoms): 2,039 to 2,196 s each on 4 vCPUs (AMD EPYC).", "r²SCAN relaxation of the glass in the DFT code, 6 runs (87 atoms): 123 to 295 s each on 16 vCPUs (AMD EPYC, Intel Xeon).", "levels of the glass in the DFT code, once with HSE06 and twice with dielectric-dependent PBE0, 6 runs (87 atoms): 292 to 955 s each on 16 vCPUs (AMD EPYC, Intel Xeon).", "melt and quench of the insulator on the channel with PET-MAD, 10 runs (293 atoms): 838 to 5,181 s each on 16 vCPUs (AMD EPYC, Intel Xeon).", "r²SCAN relaxation of the stack in the DFT code, 10 runs (383 atoms): 419 to 1,387 s each on 16 vCPUs (AMD EPYC, Intel Xeon)."]}